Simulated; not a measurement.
{"formula": "ScNi", "space_group": "Pm-3m", "property": "relaxed structure and ground state", "method": {"name": "B3LYP", "program": "dft", "in_general": "The crystal is relaxed with density functional theory in a plane-wave PAW code, using B3LYP, a hybrid functional that was fitted to molecules, with a fifth of exact exchange, with spin. DFT starts from a learned potential's guess (PET-MAD or PET-OMat) where that lies near the starting structure, and from the starting structure too where the guess goes far. A few collinear magnetic orders are tried wherever a moment survives, and the relaxation keeps the starting symmetry unless such an order lowers it. All this is at 0 K, for perfectly ordered crystals, without zero-point energy, spin–orbit coupling, a Hubbard U or long-range dispersion forces. Here r²SCAN relaxes each crystal first and searches its magnetic orders. B3LYP then relaxes it again on a coarser k-mesh, and its energy is corrected to the usual mesh by the change that r²SCAN shows between the two. In HSE06, where we tested it, that leaves an error of about 2 meV per atom in an insulator, and up to 20 in a metal. Where both functionals give a crystal no moments and a gap of over 0.15 eV, and r²SCAN shows that the coarser mesh displaces its structure, that is corrected in the same way.", "caveats": ["Elemental Ni's magnetic order and energy are in doubt, since its d orbitals have several states. In our tests in HSE06, a ferromagnet of lower symmetry lay 0.05 eV per atom below the cubic one that was compared."]}, "notes": ["B3LYP began from r²SCAN's result, and ran on a coarser k-mesh. Its energy is corrected to the usual mesh by the change that r²SCAN shows between the two, which in a metal leaves it uncertain by 5 to 20 meV per atom.", "Elemental Ni's magnetic order and energy are in doubt, since its d orbitals have several states. In our tests in HSE06, a ferromagnet of lower symmetry lay 0.05 eV per atom below the cubic one that was compared."], "structure": {"cell": {"a": 3.176}, "sites": [["Sc", "1a", 0, 0, 0], ["Ni", "1b", 0.5, 0.5, 0.5]], "relaxed_in": "B3LYP", "starting_structure": "a measured one from the Crystallography Open Database", "before_relaxation": {"space_group": "Pm-3m", "cell": {"a": 3.171}, "sites": [["Sc", "1a", 0, 0, 0], ["Ni", "1b", 0.5, 0.5, 0.5]]}}, "values": {"volume_Å3_per_atom": 16.02, "density_g_per_cm3": 5.37, "formation_energy_eV_per_atom": -0.603, "band_gap_eV": 0.0, "magnetic_order": "none"}, "measured": ["Measured at an unlisted temperature: a = 3.171 Å (Transactions of the Metallurgical Society of AIME 224, 1082, 1962; COD 1523178). The relaxed volume is 0.5% larger."], "notes_on_the_results": {"notes": ["Relaxed ScNi: space group Pm-3m, 2 atoms in the primitive cell, 16.02 Å³ per atom, 5.37 g/cm³", "Neighbours: Sc has 8 Ni at 2.75 Å and 6 Sc at 3.18 Å. Ni has 8 Sc at 2.75 Å and 6 Ni at 3.18 Å.", "Formation energy: −0.603 eV per atom, from hcp Sc (space group P6_3/mmc, ferromagnetic in the lowest state that our search found in B3LYP, unlike the real metal) and ferromagnetic fcc Ni (space group Fm-3m).", "Magnetism: no moments. No lower state with moments came from a search in r²SCAN, or from a start with high spins in B3LYP.", "r²SCAN had relaxed the crystal to 15.57 Å³ per atom.", "Band gap (B3LYP): none, so it is a metal."]}, "run_times": {"this_calculation": ["r²SCAN single point, 11 runs: from 1 s (2 atoms, 2,048 k-points, light settings) to 31 s (4 atoms, 1,024 k-points, spin-polarised, light settings) on 4 vCPUs, summing to 1.7 min.", "r²SCAN relaxation, 3 runs (2 atoms, 4 steps): from 14 s to 54 s (both of those: 2,916 k-points, spin-polarised) on 4 vCPUs, summing to 89 s.", "B3LYP single point, 3 runs (2 atoms, 1,372 k-points): from 27 s to 59 s (spin-polarised) on 16 vCPUs (AMD EPYC), summing to 2.1 min.", "B3LYP relaxation (2 atoms, 1,372 k-points, 4 steps): 2.4 min on 16 vCPUs (AMD EPYC).", "Together these used 84 vCPU-minutes."]}}